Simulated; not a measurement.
{"formula": "CaTi4Ir5", "space_group": "P4/mmm", "property": "Bader charges", "method": {"name": "r²SCAN, with Bader's analysis of the density", "program": "our DFT code", "known_error": "In our tests on over 100 crystals, our DFT code's and VASP's mean charges of an element differed by 0.01 e in the median, and by about 0.3 e at most, in perchlorates, where our DFT code's match a calculation with all the electrons."}, "notes": ["A Bader charge is not an oxidation state: in a salt it's usually smaller, and in an alloy it also counts how the atoms share the space.", "Our own script averages the atoms' charges, and gives any maximum of the density on a bond between two like atoms of a non-metal or metalloid to those atoms.", "Electrons between the atoms, as in an electride, count as an atom's unless the density has a maximum there.", "The values leave out spin–orbit coupling."], "values": {"mean_charges_e": {"Ca": 1.28, "Ti": 1.57, "Ir": -1.51}, "mean_basin_volumes_Å3": {"Ca": 12.4, "Ti": 8.7, "Ir": 22.1}}, "structure": {"cell": {"a": 3.005, "c": 17.485}, "sites": [["Ca", "1a", 0, 0, 0], ["Ti", "2g", 0, 0, 0.21], ["Ti", "2g", 0, 0, 0.4037], ["Ir", "1d", 0.5, 0.5, 0.5], ["Ir", "2h", 0.5, 0.5, 0.1283], ["Ir", "2h", 0.5, 0.5, 0.3106]], "relaxed_in": "r²SCAN", "starting_structure": "a calculated one from the Alexandria database"}, "ground_state": {"method": "r²SCAN", "program": "our DFT code", "energy_above_hull_meV_per_atom": 22, "magnetic_order": "none"}, "run_times": {"this_property": ["Our DFT code, r²SCAN single point with Bader charges (10 atoms, 512 k-points): 34 s on 4 vCPUs (AMD EPYC)."]}}